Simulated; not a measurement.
{"formula": "BiBO3", "space_group": "P2_1/c", "property": "point defect", "of": {"defect": "interstitial O"}, "method": {"name": "DD-RSH-CAM supercell at one k-point, with the atoms held where r²SCAN left them after a search in PBEsol, and corrected for its size", "program": "VASP 6.6.1, with our DFT code for the band gap and the permittivities, and pydefect 0.10.1 for the correction"}, "notes": ["Charges from +2 to −2 were calculated, in a supercell of 80 atoms whose images lie 10.1 Å apart. There, at one mean-value k-point, away from Γ, VASP relaxed 17 defect structures with PBEsol, and then, with r²SCAN, the best at each charge that the defect held. A relaxation stops, often at its first step in the second functional, once it is predicted to gain under 4 meV more in the first or 8 meV in the second, and that gain is counted. One that runs out of steps may have up to 50 meV left. The size correction (after Kumagai and Oba) uses a static permittivity of 12 to 24 by axis.", "VASP then ran DD-RSH-CAM on four of the defect's structures and on the perfect cell, with the atoms held. Those are the states that were stable in r²SCAN or might become so, and the hybrid hasn't tested any other charge. The valence-band top is the perfect cell's highest level, moved by r²SCAN's step from its k-point to the true top, and the gap of 5.4 eV is DD-RSH-CAM's by our DFT code. These values leave out spin–orbit coupling, which narrows the ground state's gap by 0.46 eV. DD-RSH-CAM's share of exact exchange falls from 100% at short range to 24% at long range, which is the inverse of the crystal's electronic permittivity, and is half way between at 0.4 Å.", "Only its likeliest places were calculated, so a lower one may have been missed. Only the nearest neighbours are listed, so longer bonds may be left out.", "In our tests on nine oxides of Zn, Cd or main-group metals, DD-RSH-CAM's gap was always wider than the measured one, by 0.7 eV on average. So this gap may be too wide, and levels may lie nearer one edge or both than is given.", "The remaining notes are on the crystal's structure and ground state.", "With spin–orbit coupling a gap in r²SCAN is usually too narrow, so it needn't be nearer the real one than the gap without."], "caution": "Some of these results are doubtful; see the notes after them.", "structure": {"cell": {"a": 6.616, "b": 5.052, "c": 8.321, "beta": 109.25}, "sites": [["Bi", "4e", 0.2414, 0.2395, 0.1237], ["B", "4e", 0.2895, 0.7472, 0.8878], ["O", "4e", 0.1651, 0.6229, 0.4663], ["O", "4e", 0.2614, 0.0223, 0.363], ["O", "4e", 0.4296, 0.615, 0.3281]], "relaxed_in": "r²SCAN", "starting_structure": "a measured one from the Crystallography Open Database"}, "values": {"host_band_gap_eV": 5.38, "stable_charges": [0, -2], "further_charges_may_be_stable": true, "transition_levels": [{"charges": "0/-2", "above_valence_band_eV": 1.93, "below_conduction_band_eV": 3.45}]}, "ground_state": {"method": "r²SCAN", "program": "our DFT code", "energy_above_hull_meV_per_atom": 0, "magnetic_order": "none"}, "notes_on_the_results": {"notes": ["As the Fermi level rises through the gap, the defect's charge goes from 0 to −2. (0/−2) lies 1.93 eV above the valence-band top and 3.45 eV below the conduction-band bottom. It takes more than one electron at once, but there the charge −1 lies 0.04 eV higher, so near that a negative U isn't shown. No positive state was found to be stable in the gap.", "Counting from the valence-band top, the study from r²SCAN's energies, in HSE06's gap of 4.4 eV, has (0/−1) unsettled at 0.65 eV; (−1/−2) at 1.31 eV. That puts (−1/−2) 3.11 eV below HSE06's conduction-band bottom. That study's energy at a charge of −1 isn't plain r²SCAN's, whose self-interaction tends to spread a carrier. The trapped hole's energy is taken from its orbital, as calculated in the same structure without that carrier.", "At a charge of −2, it has 1 B at 1.47 Å. At a charge of 0, it has 1 O at 1.48 Å.", "At a charge of 0, DD-RSH-CAM leaves a force of 1.4 eV/Å, net of any in the perfect cell, on an atom, so that state might gain up to some tenths of an eV by relaxing. With self-interaction taken out, the study in r²SCAN traps a hole 1.31 eV from the valence-band top, at a charge of −1. Methods can differ by half an eV or more on such a carrier, even on one structure.", "At a charge of +1, r²SCAN's own state would be stable. It is left out, since this method can't put a further hole's energy on the same footing as the trapped first one's, so the defect may well turn positive.", "The remaining notes are on the crystal's structure and ground state.", "Without spin–orbit coupling, a wide gap in r²SCAN of an oxide of Bi is typically within about 10% of the measured edge of absorption."], "on_the_method": {"known_error": "This sort of defect wasn't checked systematically, but donors' levels deeper than 0.1 eV were 0.4 eV from measured ones on average, and anion vacancies' 0.2 eV."}}, "run_times": {"this_property": ["Our DFT code, r²SCAN DFPT permittivity and Born charges with their ground state (20 atoms, 36 k-points, further k-points of its own for the field's response): 17 s on 16 vCPUs (AMD EPYC).", "Our DFT code, RPA@r²SCAN dielectric matrix at one q-point with its ground state (20 atoms, 2 k-points, 1,095 empty bands, 150 eV screening cutoff): 17 s on 16 vCPUs (AMD EPYC).", "Our DFT code, DD-RSH-CAM single point (20 atoms, 24 k-points): 59 s on 16 vCPUs (AMD EPYC).", "Our DFT code, DD-RSH-CAM's screened stand-in single point with band energies (20 atoms, 24 k-points, bands at 3 k-points): 43 s on 16 vCPUs (AMD EPYC).", "Our DFT code, r²SCAN single point, 2 runs (20 atoms): 7 s (36 k-points) and 19 s (150 k-points) on 4 vCPUs.", "Our DFT code, HSE06 single point with band energies (20 atoms, 24 k-points, bands at 3 k-points): 1.8 min on 16 vCPUs (Intel Xeon).", "Our DFT code, r²SCAN single point with band energies (20 atoms, 72 k-points, bands at 4 k-points): 21 s on 4 vCPUs (AMD EPYC).", "Our DFT code, r²SCAN DFPT Γ-point phonons, permittivity and Born charges with their ground state (20 atoms, 36 k-points, further k-points of its own for the field's response): 41 s on 16 vCPUs (AMD EPYC).", "pydefect, finite-size charge corrections, 26 runs: 1 to 4 s each on 4 vCPUs (AMD EPYC), summing to 55 s.", "Its runs, timed or not, include those on the perfect crystal, and the semilocal search for the defect's structures."]}}